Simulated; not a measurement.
{"formula": "Rh2SnBi", "space_group": "P2_1/c", "property": "Mössbauer parameters", "of": {"nucleus": "119Sn"}, "method": {"name": "r²SCAN", "program": "dft", "known_error": "In our tests its isomer shifts missed 27 measured ones by 0.12 mm/s on average, and its splittings were typically a quarter off, and too large for tin(II)."}, "notes": ["The parameters are for atoms at rest. Velocities are for the γ ray of 23.87 keV. The splitting has the sign of eQVzz, for the excited level's tabulated quadrupole moment Q of −132 mb (Stone, IAEA, INDC(NDS)-0833, 2021).", "The isomer shift is against CaSnO₃ or SnO₂, from the density at the nucleus by a straight line that is fitted to the measured shifts of 27 sites. How well it ranks similar crystals hasn't been tested.", "Spin–orbit coupling is left out, which can move the gradients at and beside Sn and Bi. In our tests it moved some heavy elements' by next to nothing, and Bi's in Bi₂Se₃ by over half.", "Where the asymmetry is near 1, the signs and Vzz's axis say little."], "structure": {"cell": {"a": 7.933, "b": 6.711, "c": 5.882, "beta": 90}, "sites": [["Rh", "4e", 0.1172, 0.2067, 0.4953], ["Rh", "4e", 0.3658, 0.71, 0.0065], ["Sn", "4e", 0.1215, 0.584, 0.2979], ["Bi", "4e", 0.372, 0.0905, 0.2058]], "relaxed_in": "r²SCAN", "starting_structure": "a calculated one from the Alexandria database"}, "values": {"sites": {"Sn": {"isomer_shift_mm_per_s": 1.73, "quadrupole_splitting_mm_per_s": 0.76, "Vzz_1e21_V_per_m2": 8.0, "asymmetry": 0.99}}}, "ground_state": {"method": "r²SCAN", "program": "dft", "energy_above_hull_meV_per_atom": 0, "magnetic_order": "none"}, "notes_on_the_results": {"notes": ["At Sn the asymmetry is so near 1 that the quadrupole splitting and Vzz have no sign.", "By Löwdin's projections, Sn's valence shell holds 1.41 s and 2.56 p electrons, of which the p orbital along the axis of Vzz holds 0.81 electrons, and the two across it 0.87 each on average. These counts move charge from anions to cations, so they compare only between sites with like neighbours, and to about 0.03 electron. In our tests an imbalance of under 0.2 electron followed the gradient poorly. In a few test crystals an s electron was worth about +3.6 mm/s of shift, and a p electron −0.4."]}, "run_times": {"this_property": ["r²SCAN single point with electric field gradients, 2 runs (16 atoms): 21 s (280 k-points) and 33 s (588 k-points) on 16 vCPUs (Intel Xeon).", "r²SCAN single point (16 atoms, 280 k-points): 41 s on 16 vCPUs (Intel Xeon).", "Together these used 25 vCPU-minutes."]}}